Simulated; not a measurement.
{"property": "capture of carriers at a defect's level", "host": "monoclinic HfO₂", "formula": "HfO2", "space_group": "P2_1/c", "defect": "Sr on a site of Hf", "symbol": "Sr_Hf", "level": "(+1/0)", "series": ["Capture at the levels of Sr_Hf in monoclinic HfO₂", "Capture at the (+1/0) level of Sr_Hf in monoclinic HfO₂, alone and with a neighbouring defect", "Capture at the (+1/0) level of defects on a site of Hf in monoclinic HfO₂", "Capture at the (+1/0) level of Sr on a cation's site, in several hosts"], "method": "Every value is calculated by DFT, and not measured, in our plane-wave PAW DFT code. Each is under its method's name: the screened hybrid HSE06; DD-r²SCAN, which is r²SCAN with a share of 1/ε∞ = 0.22 of unscreened exact exchange; the middle-range hybrid HISS; or plain r²SCAN, whose gap is too narrow. The cell has 144 sites, on r²SCAN's lattice, with one mean-value k-point and smooth cutoffs centred on 510 eV (HSE06 and HISS) and 540 eV (DD-r²SCAN and r²SCAN). Each charge's start came from a search of many sites, shapes and spins in r²SCAN and HSE06, on an earlier build. HSE06 relaxed those starts. To find two states that a downhill path joins, one charge's structure is then given the other charge and relaxed. Each method relaxed both states at those spins, and followed each along the line through the minima, with closed shells kept unpolarised. Lower electronic states were searched for at both minima's structures, and not at the other points. The points take a looser SCF tolerance than the default, which moved a test's energy by under 0.2 meV. Where the carrier leaves its orbital on the defect, the difference of the two curves is extended as a straight line. Levels have Kumagai and Oba's correction (Phys. Rev. B 89, 195205), and count from that method's own band edges. The ions beyond the cell are added, as a second vibration that a point charge displaces, to the relaxation energies, Huang–Rhys factors, light, barriers and cross-sections. Cross-sections follow Alkauskas, Yan and Van de Walle (Phys. Rev. B 90, 075202), on each method's anharmonic curves. All take HSE06's electron–phonon coupling with the bands within 26 meV of the edge, uncorrected for the cell's charge, and a point charge's Sommerfeld factor at HSE06's harmonic mean mass. That analysis is by our own code. There is no spin–orbit coupling, dispersion term, vibrational entropy or narrowing of the gap by vibrations.", "lab_check": {"result": "This kind missed most of the marks that were set before it was compared with measurements. Only its levels passed. The figures are HSE06's, mostly for Si, Ge and GaN, and no gate oxide or silicon nitride was checked.", "levels": "Passed in HSE06 and DD-r²SCAN, and missed in the other two. 55 of 57 were found, and missed by 0.13 eV on average (10% of the gap), and by up to 0.67. DD-r²SCAN's missed by 0.13, HISS's by 0.18 and r²SCAN's by 0.28. Differences within a host missed by 0.14 eV, which is 90% of their mean size, though those over 0.2 eV had the right sign in 93% of pairs. The only three in oxides (Ga₂O₃ and ZnO) were all about 0.4 eV too shallow (34 to 71% of their depth). HSE06's gaps of GaN and AlN are 8% too narrow, and the other hybrids' 5 to 16% too wide. Oxides' gaps may be further off.", "relaxation_energies": "Missed. 20 were too large by 0.17 eV on average (53% of the measured mean), as an offset and not a factor, and the other hybrids' were larger still. In GaN about 0.07 eV of that comes from how the measured ones are defined. Changes within a host were good to 28%, and those over 0.1 eV had the right sign in 96% of pairs. Ten phonon energies were 37% too low, largely as they leave out the ions beyond the cell.", "light": "Missed. All 16 energies were too low, by 0.45 eV on average (17%; DD-r²SCAN's missed by 12% and HISS's by 11%) and by up to 1.3 in ZnO, though changes over 0.2 eV within a host all had the right sign. Ten widths in GaN were within 11% on average, but their order was unreliable.", "cross_sections": "Missed badly. 30 of 44 got a value. The 16 that release under three times their relaxation energy were off by a median factor of 10, and by up to 10⁵. The other 14 were off by a median factor of about 6,000, and by up to 10¹⁰ or more, nearly all too low, as were all 7 at attractive centres.", "barriers": "Missed. The cross-sections' own had a value for only 11, which missed by 0.02 eV on average, or as much as their size. Of the 16 classical barriers on the curves, 8 were under 0.1 eV, and the rest were 0.12 to 2.3 eV. So a high barrier or a small cross-section here doesn't show that the real capture is slow."}, "known_error": "A random sample, of 69 levels of 25 defects, was repeated in HSE06 in a cell about twice as large, at one k-point. In gaps over 2 eV the levels moved by 0.3% of the gap on average, the relaxation energies by 1.5% of their mean and the barriers by 5% of theirs. In narrower gaps those were 1.3%, 7% and 27%, the last mostly in a few cases. Cross-sections typically moved under twofold, but at worst by over 10⁵ (in Ge). By the later, fuller set of those repeats, about one in nine distances between the minima, and one in seven Huang–Rhys factors, moved by 10% or more. Searching 26 crossings in all coordinates changed their barriers by about 20% of their mean, and lowered 5 by over 0.1 eV. In a small cell, VASP's HSE06 repeated 172 sums of the two relaxation energies to 0.3% of their mean in the wider gaps, and to 0.5% in the narrower. In one more it ended in another electronic state, and was 55% higher. A barrier that rests on an extended curve is rough. Searching 61 defects again, with three times the random moves, found a lower state at 7 of their 183 stable charges (4%).", "definitions": "Q is the mass-weighted distance along the straight line from the higher charge's minimum (x = 0) to the lower's (x = 1). A charge's relaxation energy is its energy at the other's structure above its own minimum. Its phonon energy is from the cell's curvature along Q about that minimum, and its Huang–Rhys factor counts the phonons in its relaxation. A barrier on the curves is the least classical energy at which the two states meet, with the carrier at its band's edge. Tunnelling or a crossing off the line can make a real activation energy far lower, and a repulsive centre's field adds to it. Marcus's is (released − λ)²/4λ, for the mean relaxation energy λ, where the two are within twofold. A capture is inverted if it releases more than the final charge's relaxation energy. Light's energies are vertical ones, between the level and that band's edge. They're given where they lie in the gap and both charges keep the carrier on the defect, and don't show that it glows. A width is at half height, for a Gaussian. It takes one vibration along the line for all those in the cell, and so is narrower than they would give wherever soft and stiff ones both take part. A cross-section is for direct capture by many phonons alone, into one final structure, and is the coefficient over √(3kT/m), with the density-of-states mass. It leaves out capture through excited or hydrogen-like states, other vibrations, Auger capture and light, so a real one can be far larger. The carrier is taken to be in its band, though many oxides trap holes by themselves. A host's atom between the sites, with an empty site beside it, has sometimes just swung aside by about 1 Å, with its bonds whole. A small v is a vacancy.", "notes_with_values_in_HSE06_unless_they_name_another_method": ["In this host HSE06 traps a hole with no defect, about 0.11 eV from its band's edge. So a defect binds one only by as much as its level is deeper than that.", "Some of these results are doubtful; see the notes after them."], "band_gap_eV": {"HSE06": 5.72, "DD-r²SCAN": 6.58, "HISS": 6.58, "r²SCAN": 4.59}, "level_above_valence_band_eV": {"HSE06": 0.66, "DD-r²SCAN": 1.12, "HISS": 1.15, "r²SCAN": 0.06}, "distance_between_the_minima_u½Å": {"HSE06": 3.04, "DD-r²SCAN": 3.08, "HISS": 3.15, "r²SCAN": 2.75}, "longest_move_of_an_atom_Å": {"HSE06": 0.33, "DD-r²SCAN": 0.29, "HISS": 0.26, "r²SCAN": 0.3}, "part_of_each_relaxation_energy_from_ions_beyond_the_cell_eV": 0.28, "states": [{"charge": 1, "net_spin_μB": 1, "structure_in_HSE06": "One Sr lies on a 7-fold site of Hf, with 7 O at 2.25 to 2.93 Å. Of the host's other atoms, these have drawn together: O–O from 2.79 to 1.45 Å.", "relaxation_is_a_rough_one_from_an_extended_curve_in": "HSE06, DD-r²SCAN and r²SCAN", "relaxation_energy_eV": {"HSE06": 1.09, "DD-r²SCAN": 1.27, "HISS": 1.38, "r²SCAN": 0.69}, "phonon_energy_meV": {"HSE06": 30, "DD-r²SCAN": 31, "HISS": 31, "r²SCAN": 26}, "Huang_Rhys_factor": {"HSE06": 30.0, "DD-r²SCAN": 36.0, "HISS": 39.0, "r²SCAN": 19.0}}, {"charge": 0, "net_spin_μB": 0, "structure_in_HSE06": "One Sr lies on a 7-fold site of Hf, with 7 O at 2.25 to 2.92 Å. Of the host's other atoms, these have drawn together: O–O from 2.79 to 1.45 Å.", "relaxation_energy_eV": {"HSE06": 1.52, "DD-r²SCAN": 1.5, "HISS": 1.52, "r²SCAN": 1.26}, "phonon_energy_meV": {"HSE06": 33, "DD-r²SCAN": 33, "HISS": 34, "r²SCAN": 32}, "Huang_Rhys_factor": {"HSE06": 41.0, "DD-r²SCAN": 40.0, "HISS": 40.0, "r²SCAN": 34.0}}], "electron_capture": {"reaction": "Sr_Hf(+1) + e⁻ → Sr_Hf(0)", "centre": "attractive", "energy_released_eV": {"HSE06": 5.06, "DD-r²SCAN": 5.46, "HISS": 5.43, "r²SCAN": 4.53}, "barrier_rests_on_an_extended_curve_in": "r²SCAN", "barrier_on_the_curves_eV": {"HISS": "over 2.5"}, "Marcus's_barrier_eV": {"HSE06": "over 2.5", "DD-r²SCAN": "over 2.5", "HISS": "over 2.5", "r²SCAN": "over 2.5"}, "emitted_light_eV": {"HSE06": 3.54, "DD-r²SCAN": 3.96, "HISS": 3.91, "r²SCAN": 3.27}, "its_width_at_0_K_eV": {"HSE06": 0.63, "DD-r²SCAN": 0.6, "HISS": 0.59, "r²SCAN": 0.61}, "doubts_on_the_cross_section": "In HSE06 the capture releases over three times its relaxation energy, where one vibration gives far too little, and other routes usually take over. An attractive centre often captures much faster through its hydrogen-like states.", "direct_multiphonon_cross_section_at_300_K_cm²": {"HSE06": "under 1e-24", "DD-r²SCAN": "under 1e-24", "HISS": "under 1e-24", "r²SCAN": "under 1e-24"}, "in_HSE06": {"coupling_eV_per_u½Å": 0.0069, "coupling_taken_at": "Sr_Hf(+1)", "Sommerfeld_factor_at_300_K": 10.0}}, "hole_capture": {"reaction": "Sr_Hf(0) + h⁺ → Sr_Hf(+1)", "centre": "neutral", "energy_released_eV": {"HSE06": 0.66, "DD-r²SCAN": 1.12, "HISS": 1.15, "r²SCAN": 0.06}, "barrier_rests_on_an_extended_curve_in": "HSE06, DD-r²SCAN and r²SCAN", "barrier_on_the_curves_eV": {"HSE06": 0.06, "DD-r²SCAN": 0.01, "HISS": 0.01}, "Marcus's_barrier_eV": {"HSE06": 0.08, "DD-r²SCAN": 0.01, "HISS": 0.02, "r²SCAN": 0.22}, "absorbed_light_that_frees_the_carrier_eV": {"HSE06": 2.18, "DD-r²SCAN": 2.62, "HISS": 2.67, "r²SCAN": 1.32}, "doubts_on_the_cross_section": "A value over 1.4e-14 cm² passes what s-wave scattering allows at 300 K, so it only shows that the capture is very fast.", "direct_multiphonon_cross_section_at_300_K_cm²": {"HSE06": 1.1e-14, "DD-r²SCAN": 6e-14, "HISS": 4.7e-14, "r²SCAN": 1.6e-16}, "its_range_among_the_hybrids_in_decades": 0.7, "in_HSE06": {"coupling_eV_per_u½Å": 0.047, "coupling_taken_at": "Sr_Hf(+1)", "Sommerfeld_factor_at_300_K": 1.0, "coefficient_at_300_K_cm³_per_s": 7e-08, "cross_section_cm²": {"150 K": 9.5e-15, "450 K": 1.1e-14}, "its_activation_energy_near_300_K_eV": 0.01}}, "agreement_between_methods": {"the_level_lies": {"in the gap's lower half": "HSE06, DD-r²SCAN, HISS and r²SCAN"}, "the_lower_barrier_on_the_curves_is": {"the hole's": "HSE06, DD-r²SCAN, HISS and r²SCAN"}, "the_electron's_capture_is": {"inverted": "HSE06, DD-r²SCAN, HISS and r²SCAN"}, "the_hole's_capture_is": {"not inverted": "HSE06, DD-r²SCAN, HISS and r²SCAN"}, "range_of_λ_among_the_hybrids_as_percent_of_its_mean": 10}, "atoms_in_HSE06": {"orbital_that_takes_the_carrier": "By Löwdin's projections at x = 0.5 and one k-point, which can make like atoms differ, it has 55% on O3 (mostly p) and 22% on O7 (mostly p), and 6% on the half of the atoms that is furthest from the defect.", "bonds_and_near_distances_that_change_most_Å_from_+1_to_0": ["O3–O7 2.30 → 2.69", "Hf1–O3 2.297 → 2.065", "Hf2–O3 2.062 → 1.948", "Hf2–O8 2.162 → 2.264", "Hf3–O7 2.196 → 2.100", "O3–Sr1 2.351 → 2.271", "Hf2–O9 2.101 → 2.179"], "columns": "atom | place at x = 0, in Å from the defect's middle | move to x = 1, in Å | moments at x = 0 and 1, in μB | Bader charges likewise", "nearest_atoms": ["Sr1 | 0.00 0.00 0.00 | 0.00 0.01 0.00 | 0.03 0.00 | 1.60 1.59", "O1 | 1.98 -0.96 0.44 | -0.03 -0.07 0.04 | 0.00 0.00 | -1.36 -1.35", "O2 | -0.79 -1.52 -1.53 | 0.00 0.00 -0.01 | 0.00 0.00 | -1.39 -1.40", "O3 | 1.08 2.04 -0.44 | 0.09 -0.21 -0.24 | 0.64 0.00 | -0.94 -1.35", "O4 | -1.23 -1.57 1.29 | -0.01 -0.02 0.01 | 0.01 0.00 | -1.39 -1.39", "O5 | -1.65 1.34 1.14 | 0.00 0.01 0.01 | 0.00 0.00 | -1.41 -1.41", "O6 | -1.18 1.24 -1.73 | -0.05 -0.01 0.00 | 0.00 0.00 | -1.40 -1.40", "Hf1 | 0.40 2.33 -2.61 | 0.04 -0.05 0.05 | 0.00 0.00 | 2.77 2.77", "Hf2 | 3.03 2.72 -0.41 | -0.14 -0.01 -0.02 | -0.01 0.00 | 2.75 2.75", "O7 | 1.69 4.16 0.24 | 0.06 0.12 0.03 | 0.26 0.00 | -1.21 -1.36", "O8 | 4.03 3.75 1.21 | 0.01 -0.01 0.02 | 0.00 0.00 | -1.41 -1.41", "Hf3 | 2.44 4.86 2.19 | 0.00 0.00 -0.02 | 0.01 0.00 | 2.77 2.77", "O9 | 4.50 3.84 -1.40 | -0.02 -0.01 0.00 | 0.00 0.00 | -1.41 -1.41"]}, "curves_in_HSE06": {"columns": "x | Q in u½Å | the cell's energy in eV above its own minimum, of Sr_Hf(+1) | of Sr_Hf(0). Brackets mark a point that the curve leaves out, as one charge's electrons are changing their state there or before it, and a dash one that wasn't obtained.", "points": ["-1.50 | -4.54 | 2.616 | (7.775)", "-1.12 | -3.40 | 1.414 | 5.690", "-0.75 | -2.28 | 0.612 | 3.855", "-0.38 | -1.16 | 0.153 | 2.382", "0.00 | 0.00 | 0.000 | 1.238", "0.25 | 0.76 | 0.062 | 0.692", "0.50 | 1.52 | 0.235 | 0.306", "0.75 | 2.28 | 0.482 | 0.076", "1.00 | 3.04 | (0.647) | 0.000", "1.34 | 4.06 | (0.799) | 0.138", "1.71 | 5.18 | (1.239) | 0.599", "2.08 | 6.32 | (2.015) | 1.400", "2.47 | 7.51 | (3.185) | 2.601"]}, "host_crystal": {"primitive_cell_Å": ["5.1136 0.0000 -0.0068", "0.0000 5.1816 0.0000", "-0.8647 0.0000 5.2237"], "supercell_matrix": [[-1, 2, -1], [1, 2, 1], [2, -1, -1]], "nearest_image_Å": 12.4, "means_over_directions_in_r²SCAN": {"optical_permittivity": 4.55, "static_permittivity": 17.6, "mean_longitudinal_optical_phonon_meV": 83}, "masses_of_one_band_and_valley_in_HSE06": {"electron": {"density_of_states": 1.6, "harmonic_mean": 1.3}, "hole": {"density_of_states": 3.1, "harmonic_mean": 2.7}}}, "notes_on_the_results": {"notes_with_values_in_HSE06_unless_they_name_another_method": ["This Sr_Hf(0) lies 0.06 eV above the lowest that was found at that charge. The level between the two charges' lowest states is at 0.61 eV from the valence band's edge."]}, "run_times": ["HSE06 relaxation and search for lower electronic states in our DFT code, 3 runs (144 atoms): 28 to 40 s each on one H200.", "HSE06 in our DFT code: both charges' relaxations, the points of both curves, and the searches for lower electronic states (144 atoms): 261 s on one H200.", "HSE06 relaxation of the perfect supercell, and band edges in the primitive cell, in our DFT code (144 atoms): 19 s on one H200.", "HSE06 electron–phonon couplings with the band edges in our DFT code (144 atoms): 148 s on one H200.", "DD-r²SCAN in our DFT code: both charges' relaxations, the points of both curves, and the searches for lower electronic states (144 atoms): 307 s on one H200.", "DD-r²SCAN relaxation of the perfect supercell, and band edges in the primitive cell, in our DFT code (144 atoms): 17 s on one H200.", "HISS in our DFT code: both charges' relaxations, the points of both curves, and the searches for lower electronic states (144 atoms): 268 s on one H200.", "HISS relaxation of the perfect supercell, and band edges in the primitive cell, in our DFT code (144 atoms): 49 s on one H200.", "r²SCAN in our DFT code: both charges' relaxations, the points of both curves, and the searches for lower electronic states (144 atoms): 715 s on 32 vCPUs (AMD EPYC).", "r²SCAN relaxation of the perfect supercell, and band edges in the primitive cell, in our DFT code (144 atoms): 20 s on 32 vCPUs (AMD EPYC)."]}